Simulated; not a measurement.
{"material": "amorphous SiO₂/largely crystalline HfO₂ with an oxide layer of 75% Ba and 25% W", "family": "dipole layers between amorphous silica and largely crystalline hafnia", "design": {"dopant": "W", "codopant": "Ba", "share": 75}, "added_cations_1e14_per_cm2": {"Ba": 5.44, "W": 1.81}, "method": "Learned potentials made this structure. NEP89 quenched the two films, and PET-MAD relaxed them, and then, with every mass set to 25 u, melted the middle of the stack at 5000 K, held it at 3200 K for 4.5 ps, cooled it to 1400 K in 9 ps and then to 100 K, and relaxed it. r²SCAN at 500 eV (PAW, Γ point, dipole correction) then relaxed it for up to 12 steps, towards 0.12 eV/Å. Atoms tagged 0 stayed where the potentials put them, and those tagged 2 moved as one body. The undoped stacks' and crystalline oxides' values were calculated beforehand in the DFT code, with the same PAW files. A threshold shift is the vacuum step of a blank, which is the same stack with a layer of HfO₂, less this stack's.", "check_against_measurements": "This method missed its check: for six elements, differences between mean shifts were 0.32 V off, where 0.25 was allowed and predicting no change gives 0.44. That supports a large change's direction, and not its size. The other quantities are unchecked. No measured shift was compared for Ba. No measured shift was compared for W.", "limits": "There is no silicon channel, gate metal or fixed charge, and the layer was put at the interface by hand. The potentials have no explicit long-range electrostatics. PET-MAD's energies favour large dipoles more than r²SCAN's do, so it probably exaggerates differences between layers. The slab's free faces can set its gap. The melt's height is fixed by an assumed volume for each oxide, which the added thickness mostly repeats.", "note": "This is one small glass. Its step scatters from glass to glass by 0.6 to 1.2 V, depending on the layer, so only the mean of many is a prediction. A state's shares are as the DFT code divides it among the atoms, and another division would give other shares.", "zero_of_the_shifts": "The blank only adds HfO₂ to HfO₂, which should shift nothing, yet its vacuum step lies 0.26 ± 0.05 V from that of the stack with no layer, for an unknown cause. So the zero of these shifts is unsure by about that much, and those from the blank were mostly more negative than the measured ones.", "threshold_shift_of_all_cells_V": {"mean": -1.109, "standard_error": 0.077, "cells": 126, "mean_from_the_stack_with_no_layer": -0.844}, "r2SCAN": {"vacuum_step_hafnia_less_silica_eV": 0.17, "slab_gap_eV": 2.687, "highest_filled_state_shares": {"O": 0.95, "Si": 0.0, "Hf": 0.05, "Ba": 0.0, "W": 0.0}, "lowest_empty_state_shares": {"O": 0.37, "Si": 0.0, "Hf": 0.04, "Ba": 0.01, "W": 0.58}, "threshold_shift_V": -1.792, "largest_force_left_eV_per_angstrom": 0.087, "dopants": {"Ba": {"effective_coordination_number": 5.25, "oxygen_bond_angstrom": 2.717, "share_of_its_oxygens_on_Si": 0.39, "share_of_its_oxygens_on_Hf": 0.64}, "W": {"effective_coordination_number": 4.39, "oxygen_bond_angstrom": 1.824, "share_of_its_oxygens_on_Si": 0.0, "share_of_its_oxygens_on_Hf": 0.78}}, "Si_O_Si_bridges": 44, "oxygens_on_one_Si": 8, "O_O_bonds": 0}, "structure_from_the_learned_potentials": {"cell_angstrom": [10.5, 10.5, 30.0], "elements": "O Si O Si O O O Si Si Si Si O O O O O O O Si O O O O O O O O Si Si O O O Si Si Si Si O O O O O Si O Si Si O O Si O O O Si Si Si O O Si O O O O O O O O O O Si Si O O Si O O O O Hf O Hf O Hf O O O O O O O Hf O O O O Hf O Hf Hf Hf Hf Hf O O O O O O O O Hf Hf O O O O O O O O Hf Hf O O Hf O Hf O O Hf O Hf O Hf O O Hf O Hf O Hf Hf O Hf O O O O O Ba O O W O O O O O Ba O Ba Ba O Ba W Ba", "tags": "11100011011101111000110011011101001011001111000111100000000100000100000112211211111112122112122122112222121111211122211212222222211211212212112211111111111111111111", "positions_angstrom": [[8.068, 4.398, 11.916], [1.01, 10.291, 11.834], [4.123, 1.97, 13.322], [8.991, 2.382, 6.393], [5.299, 9.043, 7.293], [9.316, 6.219, 5.308], [9.911, 0.075, 11.982], [8.342, 0.401, 11.609], [4.609, 7.704, 7.876], [1.736, 4.668, 11.196], [4.05, 2.806, 11.983], [1.764, 0.086, 10.411], [9.418, 9.768, 7.655], [7.744, 1.847, 12.223], [6.93, 2.728, 9.9], [2.894, 4.02, 12.136], [4.239, 5.208, 9.696], [3.86, 3.095, 8.181], [1.38, 1.75, 6.752], [6.755, 5.609, 5.3], [0.285, 4.208, 11.842], [4.863, 7.662, 9.479], [10.026, 8.776, 5.306], [5.055, 3.831, 6.041], [5.479, 6.682, 11.763], [8.609, 0.77, 10.005], [8.08, 2.36, 7.747], [5.43, 6.251, 10.232], [9.46, 5.074, 11.437], [9.706, 6.631, 11.964], [10.437, 7.407, 7.505], [3.772, 9.732, 16.911], [5.292, 5.45, 5.974], [2.692, 6.386, 6.324], [2.731, 1.044, 9.503], [8.342, 5.941, 8.933], [6.886, 5.688, 9.699], [9.502, 5.268, 9.822], [0.071, 2.704, 6.666], [8.96, 0.892, 5.689], [1.906, 4.083, 9.703], [8.193, 0.109, 16.006], [1.619, 6.3, 11.044], [0.456, 7.442, 11.185], [9.948, 10.167, 6.157], [8.339, 5.241, 7.492], [8.464, 3.611, 5.474], [7.582, 1.516, 9.019], [7.284, 9.759, 11.904], [1.1, 8.621, 12.067], [0.998, 0.768, 16.475], [4.161, 2.634, 6.659], [5.199, 0.071, 7.808], [8.218, 5.172, 5.873], [0.951, 0.298, 6.154], [2.693, 2.35, 5.987], [10.4, 7.28, 5.874], [2.547, 5.174, 7.418], [3.906, 0.121, 8.786], [10.436, 8.277, 9.891], [8.208, 7.57, 8.774], [5.4, 6.366, 7.34], [3.919, 6.022, 5.29], [6.625, 0.3, 8.515], [1.715, 1.569, 8.316], [1.748, 0.373, 13.088], [4.995, 1.237, 6.681], [9.597, 8.398, 8.505], [3.162, 4.442, 8.745], [3.12, 7.67, 7.218], [1.366, 6.71, 5.473], [7.075, 3.111, 11.465], [2.472, 4.722, 19.572], [1.794, 9.676, 24.705], [1.795, 6.178, 24.71], [7.651, 6.514, 17.734], [10.157, 2.156, 17.499], [1.793, 2.676, 24.706], [8.809, 8.047, 18.18], [3.631, 6.368, 16.705], [1.487, 1.088, 20.617], [4.821, 4.656, 18.522], [3.524, 3.102, 16.376], [0.443, 0.918, 18.944], [2.508, 7.81, 19.98], [4.199, 4.428, 22.696], [7.516, 9.482, 18.667], [9.449, 4.434, 22.695], [2.945, 7.927, 24.281], [0.465, 2.768, 21.034], [0.574, 9.826, 21.129], [9.453, 7.926, 22.696], [10.334, 5.933, 18.069], [2.942, 0.926, 24.278], [6.72, 0.929, 22.893], [2.928, 4.53, 17.455], [0.359, 9.676, 23.176], [5.61, 6.178, 23.18], [0.486, 7.943, 20.402], [4.34, 7.888, 20.494], [9.446, 0.933, 22.693], [1.474, 4.428, 22.891], [9.486, 9.68, 24.644], [9.484, 2.681, 24.646], [2.9, 0.078, 19.471], [9.487, 6.178, 24.652], [5.521, 0.89, 18.669], [5.168, 7.891, 18.677], [1.739, 9.996, 17.801], [4.224, 4.26, 20.499], [6.724, 4.429, 22.89], [1.09, 3.673, 17.803], [5.599, 2.704, 20.959], [5.069, 6.079, 20.995], [4.196, 0.928, 22.696], [7.046, 6.178, 24.709], [4.236, 9.679, 24.654], [5.556, 7.955, 16.165], [5.824, 9.662, 17.703], [8.191, 0.928, 24.278], [5.262, 9.68, 21.025], [4.236, 6.176, 24.649], [8.196, 7.927, 24.28], [1.479, 7.927, 22.89], [2.942, 4.426, 24.28], [7.043, 2.68, 24.707], [6.726, 7.926, 22.892], [5.606, 2.679, 23.18], [7.045, 9.677, 24.707], [4.577, 0.992, 20.377], [9.376, 3.246, 19.005], [5.607, 9.677, 23.181], [1.837, 8.382, 16.329], [6.105, 5.13, 15.752], [0.356, 2.678, 23.177], [6.545, 0.009, 15.991], [8.194, 4.428, 24.279], [1.47, 0.927, 22.889], [5.793, 6.15, 17.401], [0.358, 6.179, 23.18], [8.785, 9.117, 16.368], [0.399, 4.391, 19.766], [4.201, 7.934, 22.699], [4.233, 2.678, 24.648], [9.643, 3.645, 15.991], [8.898, 0.594, 14.677], [8.45, 1.199, 17.231], [0.089, 9.165, 14.574], [3.646, 8.193, 14.212], [1.538, 5.187, 15.757], [10.365, 5.262, 16.376], [3.564, 1.943, 10.633], [0.419, 5.996, 20.996], [3.1, 2.391, 20.577], [0.36, 8.709, 18.459], [9.557, 6.414, 15.312], [5.798, 2.544, 15.464], [5.555, 3.516, 11.876], [4.803, 9.323, 11.875], [6.962, 6.615, 14.003], [9.078, 7.776, 20.059], [1.784, 2.446, 14.513], [3.622, 8.079, 15.955], [8.151, 1.154, 20.175]]}, "structure_after_r2SCAN": {"cell_angstrom": [10.5, 10.5, 30.0], "elements": "O Si O Si O O O Si Si Si Si O O O O O O O Si O O O O O O O O Si Si O O O Si Si Si Si O O O O O Si O Si Si O O Si O O O Si Si Si O O Si O O O O O O O O O O Si Si O O Si O O O O Hf O Hf O Hf O O O O O O O Hf O O O O Hf O Hf Hf Hf Hf Hf O O O O O O O O Hf Hf O O O O O O O O Hf Hf O O Hf O Hf O O Hf O Hf O Hf O O Hf O Hf O Hf Hf O Hf O O O O O Ba O O W O O O O O Ba O Ba Ba O Ba W Ba", "tags": "11100011011101111000110011011101001011001111000111100000000100000100000112211211111112122112122122112222121111211122211212222222211211212212112211111111111111111111", "positions_angstrom": [[8.035, 4.384, 11.892], [1.01, 10.228, 11.816], [4.024, 1.937, 13.342], [8.991, 2.382, 6.393], [5.299, 9.043, 7.293], [9.316, 6.219, 5.308], [9.912, 0.05, 11.971], [8.338, 0.392, 11.585], [4.609, 7.704, 7.876], [1.715, 4.638, 11.179], [4.012, 2.776, 12.008], [1.75, 0.058, 10.393], [9.418, 9.768, 7.655], [7.782, 1.844, 12.198], [6.896, 2.706, 9.9], [2.876, 4.01, 12.119], [4.238, 5.205, 9.685], [3.86, 3.095, 8.181], [1.38, 1.75, 6.752], [6.755, 5.609, 5.3], [0.259, 4.182, 11.815], [4.852, 7.653, 9.474], [10.026, 8.776, 5.306], [5.055, 3.831, 6.041], [5.455, 6.656, 11.759], [8.649, 0.801, 9.985], [8.08, 2.36, 7.747], [5.425, 6.246, 10.228], [9.43, 5.057, 11.435], [9.703, 6.613, 11.939], [10.437, 7.407, 7.505], [3.344, 9.354, 16.867], [5.292, 5.45, 5.974], [2.692, 6.386, 6.324], [2.724, 1.026, 9.512], [8.342, 5.941, 8.933], [6.877, 5.693, 9.68], [9.489, 5.25, 9.814], [0.071, 2.704, 6.666], [8.96, 0.892, 5.689], [1.897, 4.063, 9.682], [7.721, -0.282, 15.798], [1.612, 6.265, 11.003], [0.451, 7.398, 11.154], [9.948, 10.167, 6.157], [8.339, 5.241, 7.492], [8.464, 3.611, 5.474], [7.584, 1.515, 9.024], [7.246, 9.763, 11.744], [1.093, 8.568, 12.032], [0.558, 0.462, 16.297], [4.161, 2.634, 6.659], [5.199, 0.071, 7.808], [8.218, 5.172, 5.873], [0.951, 0.298, 6.154], [2.693, 2.35, 5.987], [10.4, 7.28, 5.874], [2.547, 5.174, 7.418], [3.906, 0.121, 8.786], [10.446, 8.258, 9.871], [8.208, 7.57, 8.774], [5.4, 6.366, 7.34], [3.919, 6.022, 5.29], [6.625, 0.3, 8.515], [1.715, 1.569, 8.316], [1.77, 0.237, 13.084], [4.995, 1.237, 6.681], [9.597, 8.398, 8.505], [3.162, 4.442, 8.745], [3.12, 7.67, 7.218], [1.366, 6.71, 5.473], [7.052, 3.082, 11.469], [1.982, 4.304, 19.489], [1.264, 9.283, 24.597], [1.265, 5.785, 24.602], [7.242, 6.192, 17.496], [9.715, 1.817, 17.326], [1.262, 2.283, 24.598], [8.448, 7.678, 17.992], [3.18, 6.063, 16.694], [0.992, 0.7, 20.508], [4.371, 4.313, 18.47], [3.11, 2.74, 16.404], [0.018, 0.59, 18.781], [2.064, 7.366, 19.877], [3.669, 4.036, 22.588], [7.167, 9.138, 18.49], [8.918, 4.041, 22.587], [2.415, 7.534, 24.173], [-0.048, 2.373, 20.908], [0.061, 9.44, 21.002], [8.922, 7.533, 22.588], [9.911, 5.622, 17.915], [2.411, 0.534, 24.17], [6.19, 0.536, 22.785], [2.488, 4.203, 17.409], [-0.171, 9.283, 23.068], [5.08, 5.785, 23.072], [0.056, 7.557, 20.274], [3.882, 7.496, 20.42], [8.915, 0.54, 22.585], [0.944, 4.036, 22.783], [8.955, 9.287, 24.536], [8.953, 2.288, 24.538], [2.422, -0.322, 19.376], [8.957, 5.785, 24.544], [5.096, 0.511, 18.591], [4.792, 7.535, 18.641], [1.306, 9.69, 17.649], [3.742, 3.863, 20.428], [6.194, 4.037, 22.782], [0.61, 3.366, 17.647], [5.098, 2.318, 20.857], [4.59, 5.687, 20.907], [3.665, 0.535, 22.588], [6.516, 5.785, 24.601], [3.706, 9.286, 24.546], [5.124, 7.621, 16.138], [5.422, 9.283, 17.634], [7.661, 0.536, 24.17], [4.78, 9.301, 20.928], [3.706, 5.783, 24.541], [7.665, 7.534, 24.172], [0.949, 7.535, 22.782], [2.411, 4.033, 24.172], [6.513, 2.287, 24.599], [6.196, 7.534, 22.784], [5.076, 2.286, 23.072], [6.515, 9.284, 24.598], [4.088, 0.599, 20.275], [8.895, 2.875, 18.84], [5.077, 9.284, 23.073], [1.41, 8.105, 16.124], [5.599, 4.827, 15.718], [-0.174, 2.286, 23.069], [6.08, -0.399, 15.869], [7.663, 4.036, 24.171], [0.94, 0.534, 22.781], [5.348, 5.823, 17.38], [-0.172, 5.786, 23.072], [8.358, 8.737, 16.142], [-0.086, 4.004, 19.665], [3.671, 7.541, 22.591], [3.703, 2.285, 24.54], [9.242, 3.322, 15.824], [8.34, 0.172, 14.414], [8.022, 0.859, 16.965], [-0.308, 8.946, 14.374], [3.352, 7.811, 14.12], [1.194, 4.846, 15.643], [10.007, 4.916, 16.24], [3.535, 1.934, 10.638], [-0.081, 5.604, 20.875], [2.605, 1.994, 20.475], [-0.028, 8.372, 18.316], [9.238, 6.07, 15.144], [5.485, 2.26, 15.672], [5.528, 3.446, 11.891], [4.783, 9.241, 11.984], [6.661, 6.419, 14.195], [8.66, 7.363, 19.863], [1.561, 2.277, 14.439], [3.192, 7.728, 15.858], [7.715, 0.776, 20.075]]}, "run_times": ["melt and quench of 2 cells with the learned potential PET-MAD, 64 runs (164 atoms): 1,806 to 5,911 s each on 4 vCPUs (AMD EPYC, Intel Xeon).", "r²SCAN relaxation, 127 runs (164 atoms): 127 to 850 s each on 16 vCPUs (AMD EPYC, Intel Xeon).", "HSE06 single point, 4 runs (164 atoms): 457 to 719 s each on 16 vCPUs (AMD EPYC)."]}